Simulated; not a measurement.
{"formula": "K6Br5F", "space_group": "C2/m", "property": "Bader charges", "method": {"name": "r²SCAN+rVV10, with Bader's analysis of the density", "program": "our DFT code", "known_error": "In our tests on over 100 crystals, our DFT code's and VASP's mean charges of an element differed by 0.01 e in the median, and by about 0.3 e at most, in perchlorates, where our DFT code's match a calculation with all the electrons."}, "notes": ["A Bader charge is not an oxidation state: in a salt it's usually smaller, and in an alloy it also counts how the atoms share the space.", "Our own script averages the atoms' charges, and gives any maximum of the density on a bond between two like atoms of a non-metal or metalloid to those atoms.", "The remaining notes are on the crystal's structure and ground state.", "The gap of a halide in r²SCAN+rVV10 is typically 25 to 35% too narrow, by our tests."], "structure": {"cell": {"a": 7.797, "b": 13.476, "c": 7.753, "beta": 109.71}, "sites": [["K", "4i", 0.2794, 0, 0.7308], ["K", "8j", 0.2278, 0.349, 0.731], ["Br", "2a", 0, 0, 0], ["Br", "4g", 0, 0.3257, 0], ["Br", "4h", 0, 0.1656, 0.5], ["F", "2d", 0, 0.5, 0.5]], "relaxed_in": "r²SCAN+rVV10", "starting_structure": "a calculated one from the Alexandria database"}, "values": {"mean_charges_e": {"K": 0.84, "Br": -0.83, "F": -0.89}, "mean_basin_volumes_Å3": {"K": 21.8, "Br": 45.7, "F": 23.5}}, "ground_state": {"method": "r²SCAN+rVV10", "program": "our DFT code", "energy_above_hull_meV_per_atom": 46, "magnetic_order": "none"}, "run_times": {"this_property": ["Our DFT code, r²SCAN+rVV10 single point with Bader charges (12 atoms, 5×5×5 k-mesh): 13 s on 16 vCPUs (Intel Xeon)."]}}